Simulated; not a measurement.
{"formula": "ScAsS", "space_group": "Pnma", "property": "surface energy and band edges", "of": {"face": "(1 0 2)", "terminations": ["S (out of AsS), with half a plane of Sc at 0.23 Å, half a plane of Sc at 1.28 Å and S at 2.30 Å beneath it as cut", "AsS, with half a plane of Sc at 0.24 Å, half a plane of Sc at 1.29 Å, As (out of AsS) at 1.48 Å and S at 2.31 Å beneath it as cut"]}, "method": {"name": "r²SCAN on a slab", "program": "dft"}, "notes": ["The cut isn't flat, but goes round some atoms.", "The cut breaks 10.2 Sc–As (2.88 to 2.99 Å) and 6.8 Sc–S (2.62 Å) bonds per nm², for the two new faces together.", "The slab's two sides differ, so its energy and stress are their means, and any pair of numbers is in the order of the terminations.", "The slab is bare and stoichiometric. A learned potential (PET-OMat) chose its cut."], "caution": "Some of these results are doubtful; see the notes after them.", "values": {"mean_surface_energy_J_per_m2": null, "ionisation_energy_eV": null, "electron_affinity_eV": null}, "structure": {"cell": {"a": 6.618, "b": 3.506, "c": 10.214}, "sites": [["Sc", "4c", 0.2409, 0.25, 0.1898], ["As", "4c", 0.38, 0.25, 0.468], ["S", "4c", 0.4657, 0.25, 0.8218]], "relaxed_in": "r²SCAN", "starting_structure": "a calculated one from the Alexandria database", "slab": {"atoms": 60, "thickness_A": 20.2, "surface_cell": {"a": 3.51, "b": 16.72, "gamma": 90.0}}}, "ground_state": {"method": "r²SCAN", "program": "dft", "energy_above_hull_meV_per_atom": 111, "magnetic_order": "none"}, "notes_on_the_results": {"notes": ["As cut, the slab seems to have an electric field inside, from a polar cut or from charge that passes between its sides, and it wasn't relaxed. Another termination of this face needn't have one. Such a field tilts a slab's levels, and makes its energy depend on its thickness. So its figures are unreliable, and none is given as a value.", "The remaining notes are on the crystal's structure and ground state.", "In r²SCAN, a gap as narrow as this crystal's is often half the real one, or less."], "on_the_method": {"known_error": "None applies, since it gives no value."}}, "run_times": {"this_property": ["The learned potential PET-OMat, first guess at the structure, which DFT may not use (12 atoms): 9 s on 4 vCPUs (AMD EPYC).", "The learned potential PET-OMat, screening and relaxations of candidate slabs, 3 runs (at most 128 atoms): from 66 s (1 face) to 4.0 min (14 faces) on 16 vCPUs, summing to 7.1 min.", "r²SCAN single point, 14 runs: from 10 s (24 atoms, 24 k-points, cell with vacuum) to 5.0 min (60 atoms, 64 k-points, cell with vacuum) on 16 vCPUs, summing to 19 min.", "r²SCAN single point, 6 runs: from 9 s (12 atoms, 160 k-points) to 69 s (24 atoms, 10 k-points, cell with vacuum) on 4 vCPUs, summing to 4.1 min.", "r²SCAN relaxation in a fixed cell, 7 runs (cell with vacuum): from 13 s (24 atoms, 28 k-points, 5 steps) to 95 s (60 atoms, 33 k-points, 6 steps) on 16 vCPUs, summing to 4.4 min.", "r²SCAN single point with band energies, 2 runs (36 atoms, cell with vacuum): 32 s (24 k-points, bands at 23 k-points) and 50 s (40 k-points, bands at 28 k-points) on 16 vCPUs (AMD EPYC).", "r²SCAN single point with band energies (12 atoms, 72 k-points, bands at 1 k-point): 6 s on 4 vCPUs (AMD EPYC).", "HSE06 single point with band energies, 2 runs (12 atoms, 72 k-points): 29 s (bands at 4 k-points) and 38 s (bands at 1 k-point) on 16 vCPUs.", "HSE06 single point, 3 runs (cell with vacuum): from 29 s (24 atoms, 15 k-points) to 1.9 min (36 atoms, 12 k-points) on 16 vCPUs (AMD EPYC), summing to 3.1 min.", "Together these used 9.9 vCPU-hours.", "These runs were for 6 cuts of its faces together."]}}